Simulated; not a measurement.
{"formula": "Fe2Pt", "space_group": "P6_3/mmc", "property": "Bader charges", "method": {"name": "r²SCAN, with Bader's analysis of the density", "program": "our DFT code", "known_error": "In our tests on over 100 crystals, our DFT code's and VASP's mean charges of an element differed by 0.01 e in the median, and by about 0.3 e at most, in perchlorates, where our DFT code's match a calculation with all the electrons."}, "notes": ["Sites are numbered by element in the order of the structure's list, and are given only where an element's atoms differ by 0.05 e or more.", "A Bader charge is not an oxidation state: in a salt it's usually smaller, and in an alloy it also counts how the atoms share the space.", "Our own script averages the atoms' charges, and gives any maximum of the density on a bond between two like atoms of a non-metal or metalloid to those atoms.", "Electrons between the atoms, as in an electride, count as an atom's unless the density has a maximum there.", "The values leave out spin–orbit coupling.", "The remaining notes are on the crystal's structure and ground state.", "r²SCAN puts the magnetic metals Cr, Fe and Co too low in energy beside many of their compounds, so one that has been made can seem unstable, most of all where that element is among its competing phases.", "r²SCAN can give a metal moments that are too large, or that the real one lacks, and can choose the wrong order."], "values": {"mean_charges_e": {"Fe": 0.37, "Pt": -0.73}, "charges_of_unlike_sites_e": {"Fe1": 0.29, "Fe2": 0.39}, "mean_basin_volumes_Å3": {"Fe": 10.2, "Pt": 18.4}}, "structure": {"cell": {"a": 4.805, "c": 7.772}, "sites": [["Fe", "2a", 0, 0, 0], ["Fe", "6h", 0.1683, 0.3366, 0.25], ["Pt", "4f", "1/3", "2/3", 0.5603]], "relaxed_in": "r²SCAN", "starting_structure": "a calculated one from the Alexandria database"}, "ground_state": {"method": "r²SCAN", "program": "our DFT code", "energy_above_hull_meV_per_atom": 121, "magnetic_order": "ferromagnetic"}, "notes_on_the_results": {"notes": ["The remaining notes are on the crystal's structure and ground state.", "Another structure of this formula, one from Alexandria in space group I4_1/amd, lies 86 meV per atom below the crystal."]}, "run_times": {"this_property": ["Our DFT code, r²SCAN single point with Bader charges (12 atoms, 700 k-points, spin-polarised): 20 s on 16 vCPUs (AMD EPYC)."]}}